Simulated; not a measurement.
{"formula": "Y3Pt2Au", "space_group": "Cmmm", "property": "plasma frequency and Fermi velocity", "method": {"name": "r²SCAN", "program": "The DFT code and BoltzTraP2 26.3.1", "known_error": "In our tests on 28 metals, its plasma frequencies missed the measured ones by 13% in the median and were mostly too high, most of all in the magnets Fe and FeSn, at 1.7 and 2.6 times the measured."}, "notes": ["BoltzTraP2 interpolated the bands from 4856 irreducible k-points. The sums over the Fermi surface are at 300 K, without spin–orbit coupling. The plasma frequency is Drude's, unscreened. All electrons are taken to have one mean free path λ, which isn't calculated. Correlations that make electrons heavier are left out."], "structure": {"cell": {"a": 4.982, "b": 14.874, "c": 3.519}, "sites": [["Y", "2a", 0, 0, 0], ["Y", "4i", 0, 0.3287, 0], ["Pt", "4j", 0, 0.1645, 0.5], ["Au", "2c", 0.5, 0, 0.5]], "relaxed_in": "r²SCAN", "starting_structure": "a calculated one from the Alexandria database"}, "values": {"plasma_frequency_eV": 6.09, "rms_fermi_velocity_1e5_m_per_s": 7.26, "resistivity_times_mean_free_path_1e-16_ohm_m2": 9.97, "lowest_plasma_frequency_eV": 5.65, "highest_plasma_frequency_eV": 6.34, "resistivity_times_mean_free_path_along_best_axis_1e-16_ohm_m2": 9.31, "resistivity_times_mean_free_path_along_worst_axis_1e-16_ohm_m2": 11.6}, "ground_state": {"method": "r²SCAN", "program": "dft", "energy_above_hull_meV_per_atom": 72, "magnetic_order": "none"}, "notes_on_the_results": {"notes": ["The plasma frequency is 6.34 eV along a, 6.25 along c and 5.65 along b, with a root mean square of 6.09. On their own k-mesh, these sums have 0.59 states per eV and atom at the Fermi level.", "The resistivity times λ is 9.31 × 10⁻¹⁶ Ω m² along a, 9.32 along c and 11.6 along b, with a harmonic mean of 9.97."]}, "run_times": {"this_property": ["r²SCAN single point with band energies (6 atoms, 336 k-points, bands at 112 k-points): 21 s on 4 vCPUs (Intel Xeon).", "r²SCAN single point with band energies, 11 runs (6 atoms, 336 k-points): from 7 s (bands at 320 k-points) to 17 s (bands at 1,619 k-points) on 16 vCPUs, summing to 2.1 min.", "BoltzTraP2, band interpolation and Boltzmann transport, 4 runs (6 atoms, 6 bands): from 14 s (665 irreducible k-points) to 28 s (1,820 irreducible k-points) on 4 vCPUs (AMD EPYC), summing to 75 s.", "BoltzTraP2, band interpolation and Boltzmann transport (6 atoms, 6 bands, 4,856 irreducible k-points): 83 s on 32 vCPUs (AMD EPYC).", "Together these used 85 vCPU-minutes."]}}